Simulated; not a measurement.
{"formula": "Ca5(BO3)3F", "space_group": "Cm", "property": "relaxed structure and ground state", "method": {"name": "vdW-DF2", "program": "VASP 6.6.1", "in_general": "The crystal is relaxed with density functional theory in VASP, a plane-wave PAW code, using vdW-DF2, a nonlocal van der Waals functional, with spin. DFT starts from a learned potential's guess (PET-MAD or PET-OMat) where that lies near the starting structure, and from the starting structure too where the guess goes far. A few collinear magnetic orders are tried wherever a moment survives, and the relaxation keeps the starting symmetry unless such an order lowers it. All this is at 0 K, for perfectly ordered crystals, without zero-point energy, spin–orbit coupling or a Hubbard U. VASP gives the energies, forces and stresses, and our own optimiser moves the atoms and the cell, with the stress corrected for the finite cutoff."}, "values": {"volume_Å3_per_atom": 13.19, "density_g_per_cm3": 2.77, "formation_energy_eV_per_atom": -3.34, "band_gap_eV": 4.08, "least_direct_gap_eV": 4.08, "magnetic_order": "none"}, "structure": {"cell": {"a": 8.252, "b": 16.347, "c": 3.584, "beta": 100.7}, "sites": [["Ca", "2a", 0, 0, 0], ["Ca", "4b", 0.1105, 0.3821, 0.2917], ["Ca", "4b", 0.2339, 0.1779, 0.633], ["B", "2a", 0.3532, 0, 0.6742], ["B", "4b", 0.4173, 0.3038, 0.0455], ["O", "2a", 0.1821, 0, 0.5865], ["O", "4b", 0.054, 0.1457, 0.0579], ["O", "4b", 0.2627, 0.3269, 0.8458], ["O", "4b", 0.4299, 0.2282, 0.2283], ["O", "4b", 0.4393, 0.0737, 0.7189], ["F", "2a", 0.7935, 0, 0.3907]], "relaxed_in": "vdW-DF2", "starting_structure": "a measured one from the Crystallography Open Database", "before_relaxation": {"space_group": "Cm", "cell": {"a": 8.129, "b": 16.051, "c": 3.539, "beta": 100.94}, "sites": [["Ca", "2a", 0, 0, 0], ["Ca", "4b", 0.1125, 0.3825, 0.2958], ["Ca", "4b", 0.2343, 0.1782, 0.6337], ["B", "2a", 0.3556, 0, 0.674], ["B", "4b", 0.42, 0.3043, 0.047], ["O", "2a", 0.1826, 0, 0.581], ["O", "4b", 0.0566, 0.1439, 0.055], ["O", "4b", 0.263, 0.3278, 0.843], ["O", "4b", 0.4359, 0.2293, 0.235], ["O", "4b", 0.444, 0.0737, 0.722], ["F", "2a", 0.7952, 0, 0.388]]}}, "measured": ["Measured at an unlisted temperature: a = 8.129 Å, b = 16.051 Å, c = 3.539 Å and β = 100.94° (Acta Crystallographica C 45, 1861, 1989; COD 2018872). The relaxed volume is 4.8% larger. In the measured cell, the relaxed fractional coordinates put every atom within 0.04 Å of its measured place."], "notes_on_the_results": {"notes": ["Relaxed Ca₅(BO₃)₃F: space group Cm, 18 atoms in the primitive cell, 13.19 Å³ per atom, 2.77 g/cm³", "Neighbours: Ca1 has 4 O (1 at 2.30, 1 at 2.35 and 2 at 2.42 Å) and 2 F at 2.40 and 2.51 Å [CaO₄F₂ octahedron, angles 81 to 101°]. Ca2 has 5 O at 2.32 to 2.39 Å and 1 F at 2.43 Å [CaO₅F octahedron, angles 81 to 99°]. Ca3 has 8 O (6 at 2.36 to 2.56 and 2 at 2.94 to 3.07 Å). B1 and B2 have 3 O at 1.39 Å. O1 has 1 B at 1.39 Å and 4 Ca (1 at 2.30, 1 at 2.35 and 2 at 2.94 Å). O2, O3 and O5 have 1 B at 1.39 Å and 3 Ca at 2.33 to 2.55 Å. O4 has 1 B at 1.39 Å and 4 Ca (3 at 2.32 to 2.56 and 1 at 3.07 Å). F has 4 Ca (1 at 2.40, 2 at 2.43 and 1 at 2.51 Å). The shortest Ca–B distance is 2.81 Å and Ca–Ca 3.58 Å.", "Formation energy: −3.340 eV per atom, from fcc Ca (space group Fm-3m), α-rhombohedral B (space group R-3m), O₂ molecules and F₂ molecules.", "Magnetism: no moments survive from a start with parallel spins.", "Band gap (vdW-DF2): 4.08 eV, direct, at Γ."]}, "run_times": {"this_calculation": ["VASP, vdW-DF2 single point, 2 runs (18 atoms): 53 s (20 k-points, spin-polarised, light settings) and 1.7 min (84 k-points) on 32 vCPUs (AMD EPYC).", "The learned potential PET-OMat, finite-difference Hessian to precondition DFT's relaxation (18 atoms): 12 s on 4 vCPUs (AMD EPYC).", "VASP, vdW-DF2 relaxation (18 atoms, 20 k-points, 5 steps): 3.0 min on 32 vCPUs (Intel Xeon).", "VASP, vdW-DF2 single point with band energies (18 atoms, 48 k-points, bands at 99 k-points): 2.5 min on 32 vCPUs (AMD EPYC).", "Together these used 4.3 vCPU-hours."]}}